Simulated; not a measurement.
{"formula": "NiGe2", "space_group": "Cmce", "property": "phonon-limited electrical resistivity", "method": {"name": "Harmonic phonons and their coupling to the electrons by linear response in r²SCAN, without spin–orbit coupling, and then the Boltzmann equation, whose result our own script scales to the converged plasma energy", "program": "dft", "known_error": "In our tests it gave 0.35 to 1.6 times the measured resistivities of 37 compounds, and typically 0.85 times."}, "notes": ["The mesh of phonons stands for a supercell 11 Å wide. The electrons' smearing of 0.4 eV, with which the phonons were calculated, can hide a weak charge-density wave. For the sums over the Fermi surface, the phonons and their coupling were interpolated onto a much denser mesh.", "The resistivity that is given without an axis is the inverse of the conductivity's mean over directions, the mean free path is a mean too, and the plasma energy a root mean square.", "In our tests on 20 superconductors, λ in r²SCAN was typically 1.5 times the value inferred from experiment.", "The remaining notes are on the crystal's structure and ground state.", "A real form can lie above another if it is made at high pressure or temperature. DFT can also misrank two forms, as r²SCAN puts rutile above anatase, and hcp Co above bcc."], "caution": "Some of these results are doubtful; see the notes after them.", "values": {"resistivity_300K_microohm_cm": 17, "resistivity_by_axis_300K_microohm_cm": {"a": 32, "b": 14, "c": 14}, "resistivity_rise_300K_percent_per_K": 0.36, "resistivity_77K_microohm_cm": 2.7, "resistivity_of_8nm_wire_along_best_of_three_axes_300K_microohm_cm": 23, "current_weighted_mean_free_path_300K_nm": 8.0, "drude_lifetime_300K_fs": 10, "electronic_thermal_conductivity_by_wiedemann_franz_300K_W_per_m_K": 43, "plasma_energy_eV": 5.3, "plasma_energy_by_axis_eV": {"a": 3.9, "b": 5.9, "c": 6.0}, "root_mean_square_fermi_speed_1e6_m_per_s": 0.67, "states_of_both_spins_at_fermi_level_per_eV_per_atom": 0.36, "electron_phonon_coupling_lambda": 0.41, "transport_electron_phonon_coupling": 0.42, "phonon_energy_below_which_half_of_the_transport_coupling_lies_meV": 16, "phonon_energy_below_which_half_of_the_resistivity_at_77K_lies_meV": 14}, "structure": {"cell": {"a": 10.806, "b": 5.74, "c": 5.731}, "sites": [["Ni", "8d", 0.1156, 0, 0], ["Ge", "8e", 0.25, 0.2445, 0.25], ["Ge", "8f", 0, 0.1546, 0.3434]], "relaxed_in": "r²SCAN", "starting_structure": "a calculated one from the Materials Project"}, "ground_state": {"method": "r²SCAN", "program": "dft", "energy_above_hull_meV_per_atom": 89, "magnetic_order": "none"}, "notes_on_the_results": {"notes": ["In μΩ cm, the resistivity is 1207 times the transport coupling, λ_tr, over the square of the plasma energy in eV, times 0.96 for how fully 300 K excites the phonons, and times 0.99 for the rest: the current favours the states that scatter least, and the bands change within kT of the Fermi level. The rise with temperature and the value at 77 K are by Ziman's formula, which at 77 K lay 10 to 80% above the full Boltzmann equation in our tests.", "The wire is a square one along c, the best of three directions at right angles, whose walls scatter every electron diffusely. Wires in other directions may differ: in our two tests on cubic metals, they gave up to 7% more in NiAl, and about twice as much in ReO₃.", "The mean free path isn't scaled to the converged plasma energy, and its convergence with the mesh for the Fermi surface wasn't checked. With an eighth of the points on the mesh for the Fermi surface, the resistivity comes out 7% lower, and changes by up to 8% along single directions, and the wire's differs by 2%. That is usually mostly the coarser mesh's own error, and no error bar. The full mesh's density of states is within 3% of the converged one. The phonons' own mesh wasn't refined. At q = (0.5, 0.5, 0) and q = (0.5, 0.5, 0.5) in the reciprocal axes of the cell that is given, where a distortion would double the primitive cell, the phonons are merely interpolated, so an instability there could be missed.", "The remaining notes are on the crystal's structure and ground state.", "Another structure of this formula, one built by analogy with a form of NiSi₂, in space group Fm-3m, lies 26 meV per atom below the crystal."]}, "run_times": {"this_property": ["r²SCAN single point (12 atoms, 72 k-points): 8 s on 4 vCPUs (AMD EPYC).", "r²SCAN single point (12 atoms, 560 k-points): 12 s on 16 vCPUs (AMD EPYC).", "r²SCAN relaxation (12 atoms, 240 k-points, 3 steps): 10 s on 16 vCPUs (AMD EPYC).", "r²SCAN DFPT electron–phonon coupling with its ground state, Boltzmann resistivity and Eliashberg equations (12 atoms, 216 k-points, 8-point q-mesh, 4,096-point fine k- and q-mesh): 5.5 h on 60 vCPUs (Intel Xeon).", "Together these used 330 vCPU-hours."]}}